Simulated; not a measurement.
{"formula": "La12MgIn3", "space_group": "P4/mmm", "property": "Bader charges", "method": {"name": "r²SCAN, with Bader's analysis of the density", "program": "our DFT code", "known_error": "In our tests on over 100 crystals, our DFT code's and VASP's mean charges of an element differed by 0.01 e in the median, and by about 0.3 e at most, in perchlorates, where our DFT code's match a calculation with all the electrons."}, "notes": ["Sites are numbered by element in the order of the structure's list, and are given only where an element's atoms differ by 0.05 e or more.", "A Bader charge is not an oxidation state: in a salt it's usually smaller, and in an alloy it also counts how the atoms share the space.", "Our own script averages the atoms' charges, and gives any maximum of the density on a bond between two like atoms of a non-metal or metalloid to those atoms.", "Electrons between the atoms, as in an electride, count as an atom's unless the density has a maximum there."], "caution": "The crystal's structure or ground state is in some doubt; see the notes after the results.", "structure": {"cell": {"a": 5.106, "c": 20.274}, "sites": [["La", "1a", 0, 0, 0], ["La", "1b", 0, 0, 0.5], ["La", "2g", 0, 0, 0.2486], ["La", "4i", 0, 0.5, 0.1271], ["La", "4i", 0, 0.5, 0.3755], ["Mg", "1c", 0.5, 0.5, 0], ["In", "1d", 0.5, 0.5, 0.5], ["In", "2h", 0.5, 0.5, 0.2511]], "relaxed_in": "r²SCAN", "starting_structure": "a calculated one from the Alexandria database"}, "values": {"mean_charges_e": {"La": 0.48, "Mg": -0.61, "In": -1.72}, "charges_of_unlike_sites_e": {"La1": 0.2, "La2": 0.55, "La3": 0.54, "La4": 0.39, "La5": 0.59, "In1": -1.75, "In2": -1.7}, "mean_basin_volumes_Å3": {"La": 31.3, "Mg": 30.5, "In": 40.9}}, "ground_state": {"method": "r²SCAN", "program": "our DFT code", "energy_above_hull_meV_per_atom": 16, "magnetic_order": "ferrimagnetic", "kind_of_order_is_decided_in_this_method": false}, "notes_on_the_results": {"notes": ["The remaining notes are on the crystal's structure and ground state.", "The magnetic order is undecided, since the lowest states are too close to rank with confidence. DFT often gives a metal weak moments that the real one lacks, so this one's may not be real."]}, "run_times": {"this_property": ["Our DFT code, r²SCAN single point with Bader charges (16 atoms, 400 k-points, spin-polarised): 2.4 min on 16 vCPUs (AMD EPYC)."]}}